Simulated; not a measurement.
{"formula": "Ba2Pd2Ga", "space_group": "C2/c", "property": "orbital make-up of the electronic states", "method": {"name": "r²SCAN, with Löwdin's projections of the states", "program": "our DFT code", "known_error": "In our tests on 61 crystals, our DFT code and VASP agreed within 0.05 eV on a centre and 1 point on a share nine times in ten, but another choice of orbitals often changes a share by 10 to 60% of itself, and typically moves a centre by 0.1 eV, or by 0.3 for an early metal's d and 0.7 for a metal's p."}, "notes": ["Our DFT code projects the states on free atoms' orbitals, made orthogonal by Löwdin's method, and our own script averages over energy, so counts and shares are approximate.", "A shell's centre is the mean energy of the middle 80% of its filled states, over all its element's atoms, and its marks are the means around their 10% and 90% points. Its count includes its share of the bonds, so a formally empty shell has one too.", "Energies are from the Fermi level, and states are counted down to −12 eV, or −17 for Ba 5p, Ga 4s and Ga 4p. A shell may have gaps between its marks, so its centre is a mean and needn't be a level. Weight in a distant band can pull a mark far out, and the centre too.", "Densities of states are of both spins, and are converged to about 5%, except beside narrow peaks and in dips. Those at the Fermi level are averaged over about 0.1 eV, so beside a steep edge they take in its tail.", "The rest of the states lies in shells that aren't named, such as most elements' outer s, or in no orbital, as between the atoms. Most metals' empty p shells aren't projected on, so their neighbours' counts and shares take in part of that weight.", "The empty d shell of Ba is projected on for the shares, and not for the counts.", "The d shell of Ba is wide enough to take in part of the neighbours' states, so its weight at the Fermi level can be too high.", "These states are calculated without spin–orbit coupling, which would split Ba 5p."], "values": {"filled_shells": {"Ba 5p": {"electrons_per_atom": 6.0, "centre_eV": -14.01, "lower_mark_eV": -14.5, "upper_mark_eV": -13.6}, "Pd 4d": {"electrons_per_atom": 9.5, "centre_eV": -2.96, "lower_mark_eV": -3.7, "upper_mark_eV": -2.2}, "Ga 4s": {"electrons_per_atom": 1.5, "centre_eV": -6.09, "lower_mark_eV": -7.1, "upper_mark_eV": -1.5}, "Ga 4p": {"electrons_per_atom": 2.6, "centre_eV": -2.0, "lower_mark_eV": -5.2, "upper_mark_eV": -0.3}}, "states_at_the_fermi_level_per_eV_per_atom": 0.28, "mean_states_per_eV_per_atom_in_ranges_from_the_fermi_level": {"−1.5 to 0 eV": 0.44, "−0.3 to 0 eV": 0.43, "0 to 0.3 eV": 0.4, "0 to 1.5 eV": 0.7}, "shares_at_the_fermi_level_percent": {"Ba 5d": 38, "Ga 4p": 27, "Pd 4d": 19, "Ga 4s": 2, "the rest": 14}, "states_at_the_fermi_level_per_eV_per_atom_of_its_element": {"Ba 5d": 0.27, "Pd 4d": 0.13, "Ga 4s": 0.029, "Ga 4p": 0.39}}, "structure": {"cell": {"a": 10.561, "b": 6.292, "c": 8.205, "beta": 103.29}, "sites": [["Ba", "8f", 0.1498, 0.1324, 0.1468], ["Pd", "8f", 0.1208, 0.3753, 0.5052], ["Ga", "4e", 0, 0.613, 0.25]], "relaxed_in": "r²SCAN", "starting_structure": "a calculated one from the Alexandria database"}, "ground_state": {"method": "r²SCAN", "program": "our DFT code", "energy_above_hull_meV_per_atom": 23, "magnetic_order": "none"}, "notes_on_the_results": {"notes": ["Within 1.5 eV of the Fermi level the density of states, per eV and atom and averaged over about 0.1 eV, is highest (1.04) at +1.20 eV. Within 1.5 eV of the Fermi level it is lowest (0.27) at −1.00 eV."]}, "run_times": {"this_property": ["Our DFT code, r²SCAN single point with density of states, 2 runs (10 atoms, 245 k-points, 1,296-point k-mesh for the density of states): 85 to 97 s each on 16 vCPUs (Intel Xeon).", "Of these, the runs added for the analysis of the shells (methods run: r²SCAN) used 26 vCPU-minutes.", "Of these, the runs added for the analysis of the Fermi level (methods run: r²SCAN) used 23 vCPU-minutes.", "A calculation may also rest on runs that weren't added for it."]}}